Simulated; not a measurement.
{"formula": "CdZn4O5", "space_group": "I-4m2", "property": "point defect", "of": {"defect": "Zn vacancy", "site": ["Zn", "4e", 0, 0, 0.2028]}, "method": {"name": "r²SCAN supercell at one k-point, searched from several starting structures in PBEsol, corrected for its size, and set against HSE06's band edges", "program": "VASP 6.6.1, with our DFT code for the band edges and the permittivity, and pydefect 0.10.1 for the correction"}, "notes": ["At a charge of 0 or above, the vacancy's holes can bond the anions around it in many ways. So further starting structures brought those anions together, or moved one towards the empty site. The most promising new structures, if any, were also relaxed in r²SCAN, and count where it finds them clearly lower. A still lower one isn't ruled out.", "O₂ is taken as no richer than at 1000 K and 1 bar, and all else is at 0 K.", "Only the nearest neighbours are listed, so longer bonds may be left out.", "The remaining notes are on the crystal's structure and ground state.", "The gap of an oxide of Zn, Cd, In or tetravalent Sn in r²SCAN is often half the real one."], "caution": "Some of these results are doubtful; see the notes after them.", "structure": {"cell": {"a": 3.276, "c": 23.46}, "sites": [["Cd", "2a", 0, 0, 0], ["Zn", "4e", 0, 0, 0.2028], ["Zn", "4e", 0, 0, 0.3914], ["O", "2c", 0, 0.5, 0.25], ["O", "4f", 0, 0.5, 0.0615], ["O", "4f", 0, 0.5, 0.6557]], "relaxed_in": "r²SCAN", "starting_structure": "a calculated one, made by putting other elements into a structure from the Materials Project or the Crystallography Open Database and relaxing it with the learned potential PET-OMat"}, "values": {"host_band_gap_eV": 1.89, "stable_charges": null, "transition_levels": [{"charges": "0/-1", "above_valence_band_eV": null, "below_conduction_band_eV": null}, {"charges": "-1/-2", "above_valence_band_eV": null, "below_conduction_band_eV": null}], "formation_energy_with_fermi_level_at_valence_band_top_eV": {"+2": null, "0": null, "-1": null, "-2": 6.66}, "formation_energy_with_fermi_level_in_mid_gap_eV": null, "growth_for_these_energies": {"favours_the_defect": "most", "chemical_potentials_from_elements_at_0_K_eV": {"Zn": -2.17}, "in_equilibrium_with": ["the phases into which the crystal would decompose, in its place", "O₂ gas at 1000 K and 1 bar", "solid ZnO from the Materials Project"]}, "opposite_growth": {"chemical_potentials_from_elements_at_0_K_eV": {"Zn": -0.76}, "in_equilibrium_with": ["the phases into which the crystal would decompose, in its place", "elemental Cd", "solid CdO from the Materials Project", "solid ZnO from the Materials Project"], "adds_to_formation_energy_eV": 1.41}, "unpaired_electrons": {"-1": 1, "-2": null}}, "ground_state": {"method": "r²SCAN", "program": "our DFT code", "energy_above_hull_meV_per_atom": 38, "magnetic_order": "none"}, "notes_on_the_results": {"notes": ["Charges from +2 to −2 were calculated, in a supercell of 90 atoms whose images lie 9.8 Å apart. There, at one mean-value k-point, away from Γ, VASP relaxed 30 defect structures with PBEsol, and then, with r²SCAN, the best at each charge that the defect held. A relaxation stops, often at its first step in the second functional, once it is predicted to gain under 4 meV more in the first or 8 meV in the second, and that gain is counted. One that runs out of steps may have up to 50 meV left. The size correction (after Kumagai and Oba) uses a static permittivity of 10.1 to 10.4 by axis. Of two sites it is on the one that is lowest at a charge of −2, by 0.01 eV in PBEsol. Its other charges were started only there, and on another site its levels may differ.", "Aligned by the mean electrostatic potential, HSE06's valence-band top lies 0.86 eV below r²SCAN's, and its conduction-band bottom 0.31 eV above r²SCAN's, whose gap is 0.72 eV with the supercell's settings. Unless it is said below, a deep level stays put while those edges move, so its depth changes by that edge's shift.", "The level (0/−1) isn't given: a further hole may well be held like the one before it, but this method can't show how deeply. It isn't clear whether one of its orbitals shifts with a band edge from r²SCAN to HSE06, which leaves its level (+2/+1) unsettled.", "At a charge of −2, its 4 nearest O (at first 1.98 Å away) move about 0.2 Å outwards. At a charge of −1, with one unpaired electron and 59% of the atoms' spin on four O, its 4 nearest O (at first 1.98 Å away) move about 0.2 Å outwards. At a charge of +1, with one unpaired electron and 64% of the atoms' spin on four O, its 4 nearest O (at first 1.98 Å away) move by up to 0.2 Å outwards and 0.4 Å inwards, and two O have formed a bond of 1.46 Å. At a charge of +2, one O atom nearby moves 2.0 Å, into the empty site, and then has 2 O at 1.48 to 1.51 Å.", "These energies put the crystal 38 meV per atom above its competing phases of other formulas, so it is taken as level with them, which narrows the chemical potentials' range or fixes them.", "This method gives each carrier all of its band edge's move from r²SCAN to HSE06, or none of it, though a carrier may really take a part. Carriers that several atoms near the defect share are given none, which may leave the calculated state too low at a charge of +1 and −1. So the energy at a charge of +1 or −1 turns on that, and isn't settled. That leaves the list of stable charges, the formation energy in mid-gap and the levels (+2/+1), (+1/−1) and (−1/−2) unsettled.", "With the Fermi level at the valence-band top, Cd on Zn's site and a distant vacancy of Cd together seem to cost less, so there this vacancy may turn into such a pair. Whether a charge more positive than 0 is stable isn't known, since that turns on an energy that this method can't give.", "These numbers aren't settled, and are only for information. The charges that came out stable are +2, +1, −1 and −2.", "Separate calculations, on this crystal or similar ones, suggest that, at a charge of +2, 0 or −2, the vacancy may have a lower structure than this search found. So the values that this is estimated to change most aren't given, and others may be off by some tenths of an eV. The other values and notes are for the structures that were found, which may persist behind a barrier that wasn't calculated."], "on_the_method": {"known_error": "This sort of defect wasn't checked systematically, but donors' levels deeper than 0.1 eV were 0.4 eV from measured ones on average, and anion vacancies' 0.6 eV; formation energies were 0.5 eV off for Schottky and Frenkel pairs, nearly all in halides, and a like calculation of neutral oxygen vacancies was 0.8 eV off."}}, "run_times": {"this_property": ["Our DFT code, r²SCAN single point (10 atoms, 81 k-points): 4 s on 4 vCPUs (Intel Xeon 6975P-C).", "Our DFT code, HSE06 single point (10 atoms, 144 k-points): 15 min on 16 vCPUs (AMD EPYC).", "Our DFT code, r²SCAN single point with band energies (10 atoms, 243 k-points, bands at 4 k-points): 8 s on 4 vCPUs (AMD EPYC 9R45).", "Our DFT code, r²SCAN DFPT Γ-point phonons, permittivity and Born charges with their ground state (10 atoms, 288 k-points, 1,944-point k-mesh for the density and further k-points of its own for the field's response): 9.3 min on 4 vCPUs (Intel Xeon 6975P-C).", "pydefect, finite-size charge corrections, 34 runs: 1 to 5 s each on 4 vCPUs, summing to 96 s.", "Its runs, timed or not, include those on the perfect crystal, and any on an element, but not those behind its hull of competing phases."]}}